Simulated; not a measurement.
{"formula": "Y3Ni2PtIn3", "space_group": "P-62m", "property": "electric field gradients and quadrupole couplings", "method": {"name": "r²SCAN", "program": "our DFT code", "known_error": "These runs use's own PAW data, which differ from the ground state's."}, "notes": ["The gradients are for atoms at rest. Vzz is the tensor's principal value of largest size. A coupling is the size of eQVzz/h, for the isotope's tabulated quadrupole moment Q (Stone, IAEA, INDC(NDS)-0833, 2021).", "Spin–orbit coupling is left out, which can move the gradients at and beside Pt and In. In our tests it moved some heavy elements' by next to nothing, and Bi's in Bi₂Se₃ by over half.", "We haven't compared a gradient at Pt with measurement, so the known error doesn't cover it."], "caution": "Some of these results are doubtful; see the notes after them.", "values": {"sites": {"Y": {"Vzz_1e21_V_per_m2": -0.62, "asymmetry": 0.4}, "Ni": {"Vzz_1e21_V_per_m2": 6.84, "asymmetry": 0.0, "isotope": "61Ni", "quadrupole_coupling_size_MHz": 26.8, "highest_NQR_line_MHz": 13.4}, "Pt": {"Vzz_1e21_V_per_m2": 11.5, "asymmetry": 0.0, "Vzz_axis": "along c"}, "In": {"Vzz_1e21_V_per_m2": -5.78, "asymmetry": 0.59, "isotope": "115In", "quadrupole_coupling_size_MHz": 108, "highest_NQR_line_MHz": 17.4}}}, "structure": {"cell": {"a": 7.471, "c": 3.866}, "sites": [["Y", "3f", 0.4062, 0, 0], ["Ni", "2d", "1/3", "2/3", 0.5], ["Pt", "1a", 0, 0, 0], ["In", "3g", 0.7329, 0, 0.5]], "relaxed_in": "r²SCAN", "starting_structure": "a calculated one from the Open Quantum Materials Database"}, "ground_state": {"method": "r²SCAN", "program": "our DFT code", "energy_above_hull_meV_per_atom": 59, "magnetic_order": "none"}, "notes_on_the_results": {"notes": ["At Pt, a coarser mesh of k-points changes the gradient by 6%.", "By Löwdin's projections in our DFT code, Pt's d orbitals hold 9.05 electrons, and dxy + dx²−y² − (dxz + dyz)/2 − dz² is +0.03, with z along the axis of Vzz. These counts move charge from anions to cations, so they compare only between sites with like neighbours, and to about 0.03 electron. A positive imbalance makes Vzz more positive, but uneven p orbitals, which aren't counted, often outweigh it.", "The gradient at Pt is what is left of large parts that cancel.", "The gradient at Ni is less sure than the known error says. In our repeats of gradients over 0.3 × 10²¹ V/m² that passed our other checks, our DFT code's and VASP's sizes differed by over a quarter at 17 of 48 sites of Ni, against 4% of the sites of most other elements.", "At Y, Ni and In, a coarser mesh of k-points may change the gradient by up to a quarter, or by 0.04 × 10²¹ V/m² where it is small."]}, "run_times": {"this_property": ["Our DFT code, r²SCAN single point with electric field gradients (9 atoms, 2,541 k-points): 2.5 min on 4 vCPUs (Intel Xeon).", "Our DFT code, r²SCAN single point with electric field gradients on a coarser k-mesh as a check (9 atoms, 1,377 k-points): 48 s on 4 vCPUs (Intel Xeon).", "Our DFT code, r²SCAN single point (9 atoms, 637 k-points): 34 s on 4 vCPUs (AMD EPYC).", "Together these used 15 vCPU-minutes."]}}